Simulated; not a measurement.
{"formula": "Zr4VZn3", "space_group": "P4/mmm", "property": "magnetocrystalline anisotropy and orbital moments", "method": {"name": "r²SCAN with spin–orbit coupling, in the projected form, by second variation, summed by tetrahedra", "program": "dft", "known_error": "On 20 ferromagnetic metals in our tests, given their measured structures and orders, it had the measured easy direction for 16 and the anisotropy constant within a factor of two for 10, but another order can reverse its sign. r²SCAN has no unique form for spins that can tilt. On 60 random magnets with small cells, in the DFT code but with smearing, older PAW data and coarser k-meshes, the spin–orbit part in its multicollinear form, which we trust less, differed from the projected form's by a median of 21%, and had the other sign for 6. In the projected form, second variation came within 10% of self-consistent runs for 56 of the 58 of those that had both."}, "notes": ["In the calculated order, spins are opposed in all of the V–V pairs at 3.35 Å and in none at 4.73 Å. The real crystal's pattern can be another.", "The anisotropy is for 0 K, and includes the dipolar energy. We haven't tested the orbital moments against measurements.", "The remaining notes are on the crystal's structure and ground state.", "r²SCAN can give a metal moments that are too large, or that the real one lacks, and can choose the wrong order."], "structure": {"cell": {"a": 3.346, "c": 13.336}, "sites": [["Zr", "2g", 0, 0, 0.1277], ["Zr", "2g", 0, 0, 0.3762], ["V", "1c", 0.5, 0.5, 0], ["Zn", "1d", 0.5, 0.5, 0.5], ["Zn", "2h", 0.5, 0.5, 0.2517]], "relaxed_in": "r²SCAN", "starting_structure": "a calculated one from the Alexandria database"}, "values": {"anisotropy_constant_MJ_per_m3": 0.24, "anisotropy_energy_meV_per_magnetic_atom": 0.23, "easy_axis": "c", "direction_is_clear_of_the_k_point_error": true, "orbital_moments_μB": {"spins along c": {"V": -0.049}, "spins along a": {"V": -0.04}}}, "ground_state": {"method": "r²SCAN", "program": "dft", "energy_above_hull_meV_per_atom": 0, "magnetic_order": "antiferromagnetic"}, "notes_on_the_results": {"notes": ["Spin–orbit coupling is added to the collinear state by second variation. In r²SCAN the spin moments within atomic spheres are V ±2.36 μB.", "The easy axis is c. Spins at right angles to it, along a, cost 0.227 meV per magnetic atom more, so K = 0.244 MJ/m³, to within about 0.010 from the k-points and how they are summed.", "In meV per magnetic atom, the energy along a less that along c is made of +0.222 from spin–orbit coupling in second variation with smearing, −0.018 from removing the smearing and +0.023 from the dipolar fields between the atoms (without a sample's shape). Half the change in each element's spin–orbit energy is Zr +0.212, V −0.002, Zn +0.008. That splits what two elements cause together equally between them, and would add up to the first part if second order were exact.", "Orbital moments are means over a site's atoms, projected on orthogonalised (Löwdin) atomic orbitals, in second variation, and positive where parallel to the atom's spin.", "The dipolar part is summed over the spin density of the run without spin–orbit coupling. It leaves out each atom's field on itself, taking an atom to be all the points that lie nearest to it.", "In its projected form, r²SCAN sees the spin density only along the direction that is being tested, so a tilt of the spins away from that direction has no exchange field.", "The finest k-mesh has 1,024 points. The directions' energies are summed on it by tetrahedra, which have no smearing but converge more slowly with the k-mesh. The density, the spin and orbital moments and the elements' shares have a Gaussian smearing of 0.1 eV. The PAW data and the cutoff, of 429 eV, are the defaults of the DFT code."]}, "run_times": {"this_property": ["r²SCAN single point (16 atoms, 128 k-points, spin-polarised): 26 s on 4 vCPUs (Intel Xeon).", "NumPy and SciPy, dipolar sum over the spin density: 7 s on 4 vCPUs (Intel Xeon).", "r²SCAN single point with force-theorem magnetic anisotropy, continued from the converged state, 2 runs (16 atoms, 128 k-points, spin-polarised): 64 s and 3.0 min (1,024-point k-mesh for the non-self-consistent bands) on 4 vCPUs (Intel Xeon).", "Together these used 19 vCPU-minutes."]}}